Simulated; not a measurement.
{"material": "amorphous Mo₇₂Ni₂₈", "nominal_atomic_percent": {"Mo": 72.0, "Ni": 28.0}, "how_its_cells_were_made": "The learned potential PET-MAD-S 1.6 cooled 6 melts of about 100 atoms (starting temperature 1800 to 2000 K) at 14 to 48 K/ps, with its pressure corrected to DFT's, to 45% of their starting temperature, and then to 300 K in a few ps. VASP, in r²SCAN at one k-point, without spin, then relaxed each glass's atoms and volume at 0 K. So fast a quench leaves more disorder than a real glass has, and the composition may really crystallise or unmix.", "cell": "Number 3 of 6. One cell's values scatter about the glass's.", "atoms_in_the_cell": {"Mo": 72, "Ni": 28}, "structure": {"method": "A learned potential's quench, relaxed in r²SCAN by VASP.", "cubic_cell_side_angstrom": 11.297, "positions_angstrom": {"Mo": [[3.29, 3.58, 1.01], [6.57, 7.67, 9.16], [2.35, 5.97, 10.97], [3.27, 6.71, 6.3], [2.2, 7.71, 8.63], [2.48, 2.59, 4.92], [7.46, 0.71, 10.54], [6.86, 1.52, 2.08], [7.06, 8.81, 3.59], [0.89, 10.38, 1.5], [8.25, 10.44, 6.04], [0.99, 0.63, 5.85], [2.53, 7.53, 3.99], [0.66, 9.48, 4.43], [1.63, 5.28, 8.21], [9.97, 1.48, 6.98], [10.17, 9.01, 10.93], [0.56, 0.92, 3.23], [10.61, 4.39, 2.57], [7.92, 1.79, 4.76], [5.29, 1.07, 9.07], [2.25, 1.41, 10.33], [9.9, 9.65, 2.69], [10.63, 6.11, 0.51], [3.53, 4.82, 3.77], [4.35, 9.2, 4.97], [1.32, 8.62, 10.89], [10.66, 2.89, 4.97], [6.18, 3.24, 10.87], [5.31, 1.89, 5.86], [1.21, 4.95, 5.31], [3.16, 1.29, 7.51], [7.32, 1.11, 7.38], [10.54, 2.06, 9.73], [3.52, 4.09, 6.74], [2.16, 9.64, 6.67], [9.49, 8.29, 5.21], [6.76, 8.44, 6.33], [4.78, 1.27, 0.41], [0.68, 4.07, 10.6], [5.25, 5.6, 11.12], [8.79, 2.99, 0.64], [1.15, 2.81, 7.73], [9.24, 6.69, 2.97], [5.72, 3.51, 7.93], [11.01, 6.79, 9.27], [9.47, 11.07, 8.98], [9.12, 8.66, 8.1], [10.5, 4.38, 7.53], [4.1, 8.03, 10.86], [2.85, 10.34, 9.28], [7.96, 5.45, 0.62], [6.78, 10.21, 1.29], [4.98, 10.79, 6.89], [6.44, 6.37, 2.52], [1.51, 5.65, 2.15], [4.3, 5.89, 8.83], [5.89, 3.91, 2.03], [9.44, 0.24, 0.81], [8.72, 6.29, 7.53], [4.57, 8.56, 7.96], [3.33, 0.22, 4.66], [8.23, 4.05, 3.37], [3.53, 10.3, 0.63], [7.6, 6.31, 4.94], [8.05, 3.82, 6.29], [5.78, 4.21, 4.81], [0.34, 2.04, 0.92], [0.22, 7.36, 6.61], [3.49, 3.5, 9.68], [8.18, 2.84, 8.91], [5.97, 5.98, 6.9]], "Ni": [[0.24, 9.33, 8.69], [0.11, 6.88, 4.05], [2.5, 7.99, 1.56], [0.3, 11.13, 10.56], [2.79, 9.91, 2.99], [7.87, 9.45, 10.47], [0.79, 0.34, 8.31], [4.8, 8.52, 2.33], [5.46, 10.11, 10.26], [6.17, 11.08, 4.58], [1.56, 3.26, 2.83], [6.97, 10.14, 8.39], [5.11, 6.9, 4.5], [2.68, 1.1, 1.97], [7.09, 5.2, 9.32], [9.49, 4.73, 9.89], [8.15, 11.09, 3.27], [8.53, 8.09, 1.2], [4.49, 2.22, 3.21], [4.01, 6.23, 1.83], [9.94, 5.41, 5.22], [9.56, 1.83, 2.82], [10.72, 10.12, 6.63], [10.05, 0.17, 4.68], [4.86, 11.12, 2.59], [0.16, 7.96, 1.92], [6.38, 7.89, 0.39], [8.68, 7.06, 10.21]]}}, "density": {"method": "The volume that VASP's r²SCAN gave after the learned potential's quench.", "known_error": "Against 31 measured amorphous metals it was 3% high on average, and its root-mean-square error in a change was 9%.", "g_per_cm3": 9.85}, "resistivity": {"method": "Calculated by the Kubo–Greenwood formula, in r²SCAN without spin, by our plane-wave PAW DFT code, at 500 eV on a shifted 3×3×3 mesh. The formula's delta function is broadened to a half-width of 0.1 eV at 1/e of its height. The conductivity is averaged over the axes. The structure is VASP's relaxed one, with no thermal motion, so the temperature enters only by the Fermi function. Spin–orbit coupling, localisation beyond the cell, and a real sample's impurities, voids and surfaces are left out.", "known_error": "It narrowly missed our bar on 93 measured amorphous metals with under 40% of Mn, Fe and Co. It was about 10% low on average, and the root-mean-square error of the logarithm was 26% (32% among films), against 53% for one constant. By a split made afterwards, the 71 that are based on transition metals give 21% against 28%, with 83% of clearly different pairs in the right order, where our bar is 85%. All ten that measure over 300 µΩ cm came out at 0.4 to 0.7 of that. Only one of the 93 held nitrogen, and none was a boride or phosphide of an early transition metal.", "at_300_k_microohm_cm": 102.0, "at_other_broadenings_microohm_cm": {"0.05 eV": 102.0, "0.2 eV": 103.0, "0.4 eV": 104.0}, "notes_on_the_results": {"cautions": ["Among the checked alloys that were calculated at 100 to 200 µΩ cm, one constant did as well as this method (22%), so a small difference from another such alloy may not be real."]}}, "density_of_states": {"method": "Our sums over the same levels, in r²SCAN without spin, by our plane-wave PAW DFT code, each broadened by exp(−x²/s²) with s = 0.15 eV, and counting both spins.", "known_error": "It wasn't checked against measurements. A measured Sommerfeld coefficient is larger than the bare one, by the electrons' coupling to vibrations and spins.", "at_the_fermi_level_per_ev_and_atom": 0.92}, "run_times": ["r²SCAN ground state and Kubo–Greenwood sums in our DFT code (100 atoms): 408 s on 16 vCPUs (AMD EPYC)."]}